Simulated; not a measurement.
{"material": "amorphous SiO₂/largely crystalline HfO₂ with an oxide layer of 50% Al and 50% Dy", "family": "dipole layers between amorphous silica and largely crystalline hafnia", "design": {"dopant": "Al", "codopant": "Dy", "share": 50}, "added_cations_1e14_per_cm2": {"Al": 3.63, "Dy": 3.63}, "method": "Learned potentials made this structure. NEP89 quenched the two films, and PET-MAD relaxed them, and then, with every mass set to 25 u, melted the middle of the stack at 5000 K, held it at 3200 K for 4.5 ps, cooled it to 1400 K in 9 ps and then to 100 K, and relaxed it. r²SCAN in our DFT code at 500 eV (PAW, Γ point, dipole correction) then relaxed it for up to 12 steps, towards 0.12 eV/Å. Atoms tagged 0 stayed where the potentials put them, and those tagged 2 moved as one body. The undoped stacks' and crystalline oxides' values were calculated beforehand in our DFT code, with the same PAW files. A threshold shift is the vacuum step of a blank, which is the same stack with a layer of HfO₂, less this stack's. The learned potential is poor for open 4f shells, so it melted Y in place of Dy, and only the DFT relaxation tells the two apart. There Dy is trivalent, with its 4f electrons held in the core, so their levels are left out of the gap.", "check_against_measurements": "This method missed its check: for six elements, differences between mean shifts were 0.32 V off, where 0.25 was allowed and predicting no change gives 0.44. That supports a large change's direction, and not its size. The other quantities are unchecked. Measured with Al alone, in other stacks: +40 mV for each 10¹⁴/cm² (Suarez-Segovia et al., IEEE Electron Device Letters), and +0.12 V for 0.56 nm of its oxide (Zheng et al., IEEE Transactions on Electron Devices, 2022). Measured with Dy alone, in other stacks: about −0.25 V from a 1 nm cap, of which an unknown share reached the interface (Van Elshocht et al., Journal of Vacuum Science and Technology B 27, 209, 2009).", "limits": "There is no silicon channel, gate metal or fixed charge, and the layer was put at the interface by hand. The potentials have no explicit long-range electrostatics. PET-MAD's energies favour large dipoles more than r²SCAN's do, so it probably exaggerates differences between layers. The slab's free faces can set its gap. The melt's height is fixed by an assumed volume for each oxide, which the added thickness mostly repeats.", "note": "This is one small glass. Its step scatters from glass to glass by 0.6 to 1.2 V, depending on the layer, so only the mean of many is a prediction. A state's shares are as our DFT code divides it among the atoms, and another division would give other shares.", "caution": "Some of these results are doubtful; see the notes after them.", "zero_of_the_shifts": "The blank only adds HfO₂ to HfO₂, which should shift nothing, yet its vacuum step lies 0.26 ± 0.05 V from that of the stack with no layer, for an unknown cause. So the zero of these shifts is unsure by about that much, and those from the blank were mostly more negative than the measured ones. This layer's mean shift is negative from the blank and positive from the stack with no layer, so the calculation doesn't show which way it moves a threshold.", "threshold_shift_of_all_cells_V": {"mean": -0.203, "standard_error": 0.077, "cells": 127, "mean_from_the_stack_with_no_layer": 0.067}, "r2SCAN": {"vacuum_step_hafnia_less_silica_eV": -0.995, "slab_gap_eV": 4.252, "highest_filled_state_shares": {"Si": 0.0, "O": 0.93, "Hf": 0.07, "Al": 0.0, "Dy": 0.0}, "lowest_empty_state_shares": {"Si": 0.0, "O": 0.4, "Hf": 0.6, "Al": 0.0, "Dy": 0.0}, "threshold_shift_V": -0.531, "largest_force_left_eV_per_angstrom": 0.09, "dopants": {"Al": {"effective_coordination_number": 3.95, "oxygen_bond_angstrom": 1.766, "share_of_its_oxygens_on_Si": 0.44, "share_of_its_oxygens_on_Hf": 0.56}, "Dy": {"effective_coordination_number": 4.33, "oxygen_bond_angstrom": 2.195, "share_of_its_oxygens_on_Si": 0.62, "share_of_its_oxygens_on_Hf": 0.44}}, "Si_O_Si_bridges": 40, "oxygens_on_one_Si": 16, "O_O_bonds": 0}, "structure_from_the_learned_potentials": {"cell_angstrom": [10.5, 10.5, 29.0], "elements": "Si Si O O Si O Si O Si Si O O O O O O Si O O Si O O Si O O O O O Si O O O O Si O O Si Si O O Si O Si Si O O Si Si O O O O O O Si O O O O O O O Si O O Si O Si Si O O Si O O O Hf Hf O Hf Hf O Hf Hf O O O O O O Hf O O O O O O O O O Hf Hf O O O Hf Hf O O O Hf O O O O Hf O Hf O O Hf Hf O Hf Hf Hf Hf O O O O O Hf O Hf O O O O O Hf O O O Hf Al Dy O O O O O O O Dy O O O O Al Dy Al O Al Dy", "tags": "10101111000111100010000110110000000110011110001110101001110001100001000111221222111212212211122122212112111212222121112212112121112222112121112211111111111111111111", "positions_angstrom": [[10.34, 4.999, 11.051], [3.743, 7.962, 6.227], [8.882, 7.706, 13.0], [6.683, 7.696, 8.122], [8.047, 4.634, 13.2], [1.277, 7.839, 9.6], [6.156, 9.71, 12.17], [2.705, 5.67, 9.326], [7.82, 4.75, 7.28], [2.595, 2.684, 7.557], [5.491, 1.182, 6.394], [3.601, 1.129, 15.052], [4.159, 6.332, 12.411], [5.285, 0.153, 13.151], [5.859, 9.89, 10.578], [7.615, 5.301, 8.799], [2.109, 6.927, 8.537], [10.08, 1.79, 8.393], [6.17, 6.668, 10.565], [6.416, 6.373, 9.007], [4.412, 10.348, 8.356], [3.906, 3.559, 7.876], [4.159, 0.345, 6.819], [7.754, 10.013, 12.338], [5.921, 8.169, 12.65], [9.396, 4.462, 7.117], [3.391, 3.441, 13.446], [4.198, 1.312, 10.602], [6.806, 7.455, 6.511], [1.114, 6.364, 7.405], [6.284, 1.548, 8.89], [2.072, 2.208, 8.993], [2.573, 7.153, 5.375], [4.028, 4.717, 8.997], [5.128, 5.672, 8.344], [0.544, 0.984, 10.742], [10.088, 7.753, 9.593], [6.64, 1.864, 7.325], [7.368, 5.939, 6.255], [0.29, 3.594, 10.277], [1.071, 0.197, 12.11], [1.125, 5.493, 11.884], [9.083, 9.098, 12.257], [9.496, 8.738, 6.583], [3.752, 9.564, 5.927], [1.523, 3.654, 6.883], [5.006, 0.385, 14.772], [0.54, 2.128, 9.618], [4.399, 4.153, 10.415], [0.493, 5.216, 5.187], [6.795, 5.65, 12.938], [6.892, 3.44, 7.048], [1.698, 1.423, 12.959], [9.544, 8.254, 8.144], [1.056, 6.641, 5.813], [9.887, 6.195, 9.997], [9.557, 8.765, 10.719], [2.058, 9.499, 11.797], [3.296, 7.754, 7.792], [2.926, 1.389, 6.666], [8.011, 1.134, 6.927], [10.256, 10.062, 12.928], [1.136, 7.596, 15.416], [10.473, 7.84, 5.63], [5.292, 7.533, 5.895], [9.605, 1.288, 6.899], [10.063, 10.273, 6.517], [5.183, 0.551, 9.637], [0.107, 3.94, 6.179], [7.954, 8.522, 6.04], [10.096, 2.412, 5.791], [5.736, 6.626, 12.142], [6.178, 0.664, 18.302], [0.458, 0.212, 17.865], [1.915, 4.056, 21.996], [8.634, 0.555, 23.378], [9.902, 3.847, 19.606], [4.633, 7.561, 21.802], [3.388, 0.557, 23.387], [6.049, 2.306, 22.277], [3.16, 5.878, 19.945], [4.669, 0.689, 19.719], [4.189, 4.082, 19.532], [9.885, 4.059, 21.791], [0.568, 2.274, 20.183], [9.884, 0.558, 21.795], [4.684, 2.31, 23.754], [5.68, 7.692, 17.988], [4.634, 0.561, 21.799], [0.801, 5.807, 22.277], [4.399, 6.098, 15.457], [8.008, 7.101, 18.809], [7.259, 7.214, 15.48], [9.882, 7.558, 21.792], [1.914, 7.559, 21.997], [6.282, 1.211, 15.33], [9.932, 2.31, 23.751], [7.492, 9.308, 23.801], [7.491, 5.803, 23.806], [7.016, 2.673, 18.357], [6.048, 9.307, 22.279], [2.943, 4.301, 17.974], [10.032, 7.903, 15.352], [2.241, 2.307, 23.813], [9.696, 7.655, 19.707], [10.052, 0.562, 19.641], [0.315, 5.727, 19.988], [2.242, 9.308, 23.812], [8.229, 9.739, 16.914], [3.386, 7.557, 23.389], [7.163, 0.557, 21.986], [4.634, 4.064, 21.802], [1.914, 0.557, 21.999], [3.407, 9.607, 19.303], [0.801, 2.307, 22.281], [8.662, 9.493, 19.688], [5.45, 7.589, 15.956], [8.036, 4.398, 19.27], [9.933, 9.303, 23.752], [8.637, 7.554, 23.378], [1.781, 5.798, 18.242], [7.49, 2.305, 23.8], [7.115, 9.244, 18.413], [1.773, 9.13, 18.194], [0.8, 9.306, 22.28], [9.993, 3.7, 15.845], [7.164, 4.057, 21.987], [1.595, 9.008, 16.125], [2.997, 7.462, 18.045], [1.427, 6.153, 16.148], [7.16, 7.555, 21.994], [3.386, 4.057, 23.388], [9.932, 5.804, 23.748], [8.637, 4.054, 23.376], [5.746, 6.003, 20.165], [1.309, 3.327, 15.143], [4.683, 5.808, 23.763], [8.785, 2.002, 19.059], [2.24, 5.808, 23.808], [4.361, 7.585, 19.637], [0.694, 9.281, 20.12], [0.407, 7.619, 18.176], [4.685, 9.31, 23.758], [6.046, 5.805, 22.285], [2.485, 2.222, 14.327], [3.116, 2.843, 11.405], [3.472, 2.192, 19.532], [5.942, 2.424, 20.16], [5.778, 4.36, 18.207], [0.028, 4.244, 17.706], [7.893, 3.254, 16.58], [7.586, 3.201, 13.686], [4.945, 9.415, 15.475], [2.827, 5.283, 14.426], [9.026, 4.608, 11.914], [5.806, 9.226, 20.16], [1.824, 7.331, 13.972], [9.037, 5.212, 14.497], [7.621, 2.232, 15.123], [9.978, 10.206, 15.891], [8.708, 7.034, 14.596], [9.417, 1.801, 15.286], [6.894, 5.691, 18.885], [2.308, 7.395, 11.855]]}, "structure_after_r2SCAN": {"cell_angstrom": [10.5, 10.5, 29.0], "elements": "Si Si O O Si O Si O Si Si O O O O O O Si O O Si O O Si O O O O O Si O O O O Si O O Si Si O O Si O Si Si O O Si Si O O O O O O Si O O O O O O O Si O O Si O Si Si O O Si O O O Hf Hf O Hf Hf O Hf Hf O O O O O O Hf O O O O O O O O O Hf Hf O O O Hf Hf O O O Hf O O O O Hf O Hf O O Hf Hf O Hf Hf Hf Hf O O O O O Hf O Hf O O O O O Hf O O O Hf Al Dy O O O O O O O Dy O O O O Al Dy Al O Al Dy", "tags": "10101111000111100010000110110000000110011110001110101001110001100001000111221222111212212211122122212112111212222121112212112121112222112121112211111111111111111111", "positions_angstrom": [[10.401, 5.077, 10.971], [3.743, 7.962, 6.227], [9.011, 7.753, 12.909], [6.683, 7.696, 8.122], [8.173, 4.703, 13.132], [1.303, 7.883, 9.57], [6.227, 9.741, 12.155], [2.716, 5.682, 9.329], [7.82, 4.75, 7.28], [2.595, 2.684, 7.557], [5.491, 1.182, 6.394], [3.838, 1.25, 15.119], [4.259, 6.337, 12.374], [5.363, 0.192, 13.126], [5.895, 9.897, 10.568], [7.615, 5.301, 8.799], [2.109, 6.927, 8.537], [10.08, 1.79, 8.393], [6.213, 6.716, 10.554], [6.416, 6.373, 9.007], [4.412, 10.348, 8.356], [3.906, 3.559, 7.876], [4.159, 0.345, 6.819], [7.823, 10.055, 12.304], [6.004, 8.201, 12.663], [9.396, 4.462, 7.117], [3.545, 3.454, 13.355], [4.195, 1.289, 10.598], [6.806, 7.455, 6.511], [1.114, 6.364, 7.405], [6.284, 1.548, 8.89], [2.072, 2.208, 8.993], [2.573, 7.153, 5.375], [4.028, 4.717, 8.997], [5.128, 5.672, 8.344], [0.627, 1.166, 10.844], [10.122, 7.821, 9.583], [6.64, 1.864, 7.325], [7.368, 5.939, 6.255], [0.315, 3.697, 10.15], [1.156, 0.245, 12.133], [1.194, 5.569, 11.784], [9.165, 9.169, 12.214], [9.496, 8.738, 6.583], [3.752, 9.564, 5.927], [1.523, 3.654, 6.883], [5.213, 0.482, 14.752], [0.544, 2.19, 9.606], [4.394, 4.147, 10.409], [0.493, 5.216, 5.187], [6.91, 5.706, 12.902], [6.892, 3.44, 7.048], [1.843, 1.359, 13.076], [9.544, 8.254, 8.144], [1.056, 6.641, 5.813], [9.89, 6.274, 9.961], [9.629, 8.894, 10.669], [2.068, 9.531, 11.704], [3.296, 7.754, 7.792], [2.926, 1.389, 6.666], [8.011, 1.134, 6.927], [10.316, 10.135, 12.932], [1.406, 7.73, 15.254], [10.473, 7.84, 5.63], [5.292, 7.533, 5.895], [9.605, 1.288, 6.899], [10.063, 10.273, 6.517], [5.192, 0.547, 9.633], [0.107, 3.94, 6.179], [7.954, 8.522, 6.04], [10.096, 2.412, 5.791], [5.827, 6.66, 12.136], [6.546, 0.939, 18.127], [0.749, 0.455, 17.598], [2.235, 4.366, 21.782], [8.954, 0.865, 23.164], [10.174, 4.149, 19.415], [4.953, 7.87, 21.589], [3.708, 0.867, 23.174], [6.368, 2.616, 22.064], [3.478, 6.162, 19.759], [4.998, 0.962, 19.495], [4.512, 4.356, 19.331], [10.205, 4.369, 21.578], [0.891, 2.587, 19.968], [10.204, 0.868, 21.582], [5.004, 2.62, 23.54], [6.053, 7.806, 17.845], [4.953, 0.871, 21.586], [1.121, 6.117, 22.064], [4.704, 6.176, 15.316], [8.363, 7.399, 18.658], [7.535, 7.273, 15.428], [10.202, 7.868, 21.579], [2.234, 7.869, 21.784], [6.524, 1.294, 15.207], [10.252, 2.62, 23.538], [7.812, 9.618, 23.588], [7.811, 6.113, 23.593], [7.323, 2.97, 18.197], [6.368, 9.617, 22.066], [3.239, 4.561, 17.794], [10.298, 7.979, 15.206], [2.561, 2.617, 23.599], [10.047, 7.975, 19.501], [10.414, 0.876, 19.402], [0.629, 6.028, 19.787], [2.562, 9.618, 23.598], [8.499, 9.897, 16.642], [3.706, 7.867, 23.176], [7.483, 0.867, 21.772], [4.954, 4.374, 21.588], [2.233, 0.867, 21.786], [3.745, 9.891, 19.058], [1.121, 2.617, 22.067], [9.011, 9.816, 19.426], [5.719, 7.675, 15.834], [8.318, 4.717, 19.043], [10.253, 9.613, 23.538], [8.957, 7.863, 23.165], [2.103, 6.069, 18.09], [7.81, 2.614, 23.587], [7.45, 9.493, 18.203], [2.113, 9.412, 17.94], [1.12, 9.616, 22.067], [10.217, 3.831, 15.715], [7.484, 4.367, 21.774], [1.871, 9.178, 15.872], [3.335, 7.731, 17.833], [1.757, 6.331, 16.016], [7.48, 7.865, 21.78], [3.706, 4.367, 23.175], [10.252, 6.114, 23.535], [8.956, 4.364, 23.163], [6.07, 6.281, 19.976], [1.54, 3.428, 15.081], [5.003, 6.118, 23.55], [9.106, 2.307, 18.882], [2.56, 6.118, 23.595], [4.681, 7.862, 19.447], [1.046, 9.6, 19.894], [0.752, 7.909, 17.97], [5.005, 9.62, 23.544], [6.366, 6.115, 22.071], [2.697, 2.277, 14.333], [3.1, 2.827, 11.372], [3.808, 2.464, 19.306], [6.244, 2.728, 19.962], [6.076, 4.652, 17.997], [0.29, 4.487, 17.521], [8.163, 3.405, 16.388], [7.715, 3.263, 13.57], [5.195, 9.529, 15.485], [3.11, 5.365, 14.325], [9.111, 4.659, 11.83], [6.126, 9.503, 19.943], [2.06, 7.397, 13.815], [9.23, 5.285, 14.37], [7.866, 2.305, 14.994], [10.263, 10.346, 15.638], [8.958, 7.099, 14.514], [9.656, 1.922, 15.116], [7.176, 6.034, 18.639], [2.432, 7.424, 11.735]]}, "notes_on_the_results": {"known_limit": "Where our DFT code holds a lanthanide's 4f shell in the core, it uses pslibrary's PAW files with an added f projector. That projector was set by agreement with VASP, so a repeat in VASP isn't wholly independent. "}, "run_times": ["melt and quench of 2 cells with the learned potential PET-MAD, 64 runs (164 atoms): 2,225 to 6,183 s each on 4 vCPUs (AMD EPYC, Intel Xeon).", "r²SCAN relaxation in our DFT code, 128 runs (164 atoms): 113 to 864 s each on 16 vCPUs (AMD EPYC, Intel Xeon).", "HSE06 single point in our DFT code, 4 runs (164 atoms): 510 to 821 s each on 16 vCPUs (AMD EPYC, Intel Xeon)."]}